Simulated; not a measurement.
{"formula": "C15H6F4Hg2N2O", "space_group": "P2_1", "property": "relaxed structure and formation energy", "method": {"name": "r²SCAN+rVV10", "program": "dft", "known_error": "On molecular and organic crystals with hydrogen in our tests, none with a Hubbard U, it put 14 formation energies 0.1 eV per atom below their measured enthalpies, and made volumes 5% too small, on average. Its competing phases and elements may have used any of our builds. Put on one zero, their energies agreed within 0.13 meV per atom in nine of ten, but about one magnetic run in fifty ended in another state."}, "notes": ["The values with spin–orbit coupling rest on a further run, with no atom moved. All the others leave it out.", "The hull is built from a list of measured and predicted phases of these elements, in the same method. Most of those were relaxed by a learned potential and then loosely by DFT, which in a few left the potential's cell as it was.", "The formation energy leaves out zero-point energy, which matters with so much hydrogen.", "The cohesive energy is relative to free atoms, and not to free molecules.", "An organic compound can lie far above the hull and still keep, since its bonds change only over high barriers.", "The groups are judged by their atoms' distances, and leave out bonds to metals.", "A label such as Hg1 counts that element's sites, in the structure's order.", "Our list of phases has no other structure of this formula, so none was compared.", "In a crystal of molecules, the gap in r²SCAN+rVV10 was typically 35 to 45% narrower than by G₀W₀ in our tests."], "structure": {"cell": {"a": 7.407, "b": 7.473, "c": 13.559, "beta": 97.84}, "sites": [["Hg", "2a", 0.0523, 0, 0.3383], ["Hg", "2a", 0.2833, 0.4351, 0.3889], ["C", "2a", 0.0355, 0.2056, 0.237], ["C", "2a", 0.0492, 0.9922, 0.8934], ["C", "2a", 0.0619, 0.5157, 0.1966], ["C", "2a", 0.0617, 0.8056, 0.4463], ["C", "2a", 0.0673, 0.6816, 0.855], ["C", "2a", 0.1039, 0.3768, 0.2631], ["C", "2a", 0.1125, 0.8226, 0.9203], ["C", "2a", 0.2872, 0.1267, 0.6977], ["C", "2a", 0.3857, 0.814, 0.7251], ["C", "2a", 0.3912, 0.9909, 0.7594], ["C", "2a", 0.4241, 0.3991, 0.089], ["C", "2a", 0.4321, 0.2223, 0.1232], ["C", "2a", 0.4754, 0.5232, 0.5029], ["C", "2a", 0.4741, 0.6796, 0.7839], ["C", "2a", 0.4878, 0.0334, 0.8527], ["O", "2a", 0.2767, 0.2839, 0.7205], ["N", "2a", 0.0599, 0.7051, 0.5112], ["N", "2a", 0.4099, 0.086, 0.4412], ["H", "2a", 0.2134, 0.076, 0.6265], ["H", "2a", 0.3093, 0.7828, 0.653], ["H", "2a", 0.3497, 0.4305, 0.0167], ["H", "2a", 0.364, 0.1176, 0.077], ["H", "2a", 0.4674, 0.5424, 0.7579], ["H", "2a", 0.5093, 0.6712, 0.122], ["F", "2a", 0.0975, 0.1305, 0.9533], ["F", "2a", 0.1281, 0.6818, 0.2171], ["F", "2a", 0.1315, 0.519, 0.8838], ["F", "2a", 0.2175, 0.7976, 0.0072]], "relaxed_in": "r²SCAN+rVV10", "before_relaxation": {"source": "a measured one from the Crystallography Open Database", "space_group": "P2_1", "cell": {"a": 7.618, "b": 7.567, "c": 13.672, "beta": 99.07}, "sites": [["Hg", "2a", 0.0494, 0, 0.3412], ["Hg", "2a", 0.285, 0.4298, 0.3902], ["C", "2a", 0.031, 0.2025, 0.2392], ["C", "2a", 0.0481, 0.9865, 0.8905], ["C", "2a", 0.0608, 0.5105, 0.1992], ["C", "2a", 0.0651, 0.8045, 0.4484], ["C", "2a", 0.0722, 0.6805, 0.8486], ["C", "2a", 0.1019, 0.3735, 0.2668], ["C", "2a", 0.1143, 0.8205, 0.9163], ["C", "2a", 0.292, 0.1245, 0.6958], ["C", "2a", 0.388, 0.8175, 0.7228], ["C", "2a", 0.3949, 0.9955, 0.7577], ["C", "2a", 0.42, 0.4015, 0.0922], ["C", "2a", 0.426, 0.2275, 0.1268], ["C", "2a", 0.4787, 0.5165, 0.5054], ["C", "2a", 0.48, 0.6865, 0.783], ["C", "2a", 0.4934, 0.0355, 0.8499], ["O", "2a", 0.2833, 0.2865, 0.7186], ["N", "2a", 0.061, 0.6995, 0.5075], ["N", "2a", 0.4092, 0.0785, 0.4425], ["H", "2a", 0.2279, 0.0873, 0.6358], ["H", "2a", 0.3235, 0.7893, 0.6612], ["H", "2a", 0.358, 0.4274, 0.0298], ["H", "2a", 0.3658, 0.1394, 0.0879], ["H", "2a", 0.4761, 0.5697, 0.761], ["H", "2a", 0.4988, 0.6514, 0.1275], ["F", "2a", 0.0911, 0.1235, 0.9521], ["F", "2a", 0.1298, 0.6723, 0.2208], ["F", "2a", 0.1416, 0.5224, 0.8796], ["F", "2a", 0.219, 0.7966, 0.003]]}}, "values": {"formation_energy_eV_per_atom": -0.156, "energy_above_hull_meV_per_atom": 440, "cohesive_energy_eV_per_atom": 5.06, "band_gap_eV": 3.2, "gap_is_direct": true, "least_direct_gap_eV": 3.2, "density_g_per_cm3": 3.16, "volume_Å3_per_atom": 12.39, "magnetic_order": "none", "formation_energy_with_spin_orbit_eV_per_atom": -0.158, "band_gap_with_spin_orbit_eV": 3.21, "least_direct_gap_with_spin_orbit_eV": 3.21, "covalent_groups_of_non_metals_per_formula_unit": {"C6F4": 1, "CN": 2, "C7H6O": 1}, "dimensions_of_bonding": 0, "is_polar": true, "nearest_neighbours_Å": {"C–H": 1.08, "C–N": 1.16, "C–O": 1.22, "C–F": 1.33, "C–C": 1.38, "Hg–C": 2.05}, "neighbours": {"Hg1": "2 C at 2.05 and 2.06 Å (176° apart) and 2 N at 2.77 and 2.89 Å [HgC₂N₂, with angles of 81 to 176°; 2 more C at 2.98 to 3.04 Å]", "Hg2": "2 C at 2.06 Å (172° apart) and 1 N at 2.83 Å [HgC₂N, flat, with angles of 86, 100 and 172°; 2 more N at 3.21 Å]", "C1 and C6": "2 C at 1.38 to 1.40 Å (119° apart) and 1 Hg at 2.05 to 2.06 Å", "C2, C3, C5 and C7": "1 F at 1.33 to 1.35 Å and 2 C at 1.38 to 1.39 Å", "C4 and C13": "1 N at 1.16 Å and 1 Hg at 2.06 Å (N–C–Hg 172 to 175°)", "C8": "1 H at 1.11 Å, 1 O at 1.22 Å and 1 C at 1.47 Å (O–C–C 125°)", "C9, C11, C12, C14 and C15": "1 H at 1.08 to 1.09 Å and 2 C at 1.38 to 1.40 Å (C–C–C 119 to 121°)", "C10": "3 C (2 at 1.40 and 1 at 1.47 Å)", "O": "1 C at 1.22 Å", "N1": "1 C at 1.16 Å and 1 Hg at 2.77 Å (C–N–Hg 163°)", "N2": "1 C at 1.16 Å and 2 Hg at 2.83 and 2.89 Å", "H1, H2, H3, H4, H5 and H6": "1 C at 1.08 to 1.11 Å", "F1, F2, F3 and F4": "1 C at 1.33 to 1.35 Å"}, "shortest_distances_of_other_pairs_Å": {"Hg–O": 2.94, "Hg–F": 2.99, "Hg–Hg": 3.69}, "lowest_mixture_of_other_formulas": [{"formula": "C", "share_of_atoms": 0.483}, {"formula": "NH4HF2", "space_group": "Pmna", "share_of_atoms": 0.32, "formation_energy_eV_per_atom": -1.183, "structure_is_from": "the Materials Project"}, {"formula": "HgF", "space_group": "I4/mmm", "share_of_atoms": 0.107, "formation_energy_eV_per_atom": -1.377, "structure_is_from": "the Materials Project"}, {"formula": "CO2", "space_group": "Pa-3", "share_of_atoms": 0.05, "formation_energy_eV_per_atom": -1.384, "structure_is_from": "the Materials Project"}, {"formula": "N2", "space_group": "P4_2/mnm", "share_of_atoms": 0.027, "formation_energy_eV_per_atom": -0.047, "structure_is_from": "the Materials Project"}, {"formula": "Hg", "share_of_atoms": 0.013}], "energy_above_that_mixture_meV_per_atom": 440}, "measured": ["Measured at 110 K: a = 7.618 Å, b = 7.567 Å, c = 13.672 Å and β = 99.07° (Organometallics, 2003; COD 4061916). The relaxed volume is 4.5% smaller. In the measured cell, the relaxed fractional coordinates put every atom but H within 0.11 Å of its measured place, and every H within 0.23 Å. A measured place of H is often rough, above all where it was found with X-rays, which hardly see H and put it too near the atom that it is bonded to. One C atom's nearest N in the measured crystal lies at 1.12 Å, and in the relaxed one those two lie 1.16 Å apart. Either the calculation or the measurement may be at fault, since published coordinates are often much less sure than the cell."], "notes_on_the_results": {"notes": ["DFT reaches this structure both by itself and after a learned potential has taken the relaxation's first steps. No distortion of lower symmetry was looked for, except any that an order of spins or orbitals brings, so the crystal may be unstable against one.", "The strongest bonds, judged by their lengths, form separate Hg₂C₈N₂F₄ and C₇H₆O groups, and the shortest contact between those is H–F at 2.34 Å. Between atoms other than H it is F–F at 2.76 Å.", "The formation energy is relative to solid Hg, graphite, O₂ molecules, N₂ molecules, H₂ molecules and F₂ molecules.", "No moments survive from a start with parallel spins.", "The band gap is direct, at Γ."]}, "run_times": {"relaxation_and_ground_state": ["The learned potential PET-MAD, first guess at the structure, which DFT may not use (60 atoms): 59 s on 4 vCPUs (AMD EPYC).", "r²SCAN+rVV10 single point, 3 runs (60 atoms, 12 k-points): from 11 s to 40 s (spin-polarised) on 16 vCPUs, summing to 87 s.", "r²SCAN+rVV10 relaxation, 5 runs (60 atoms): from 24 s (12 k-points, 2 steps) to 72 s (12 k-points, 14 steps) on 16 vCPUs, summing to 4.2 min.", "r²SCAN+rVV10 single point with band energies, 2 runs (60 atoms, 12 k-points): 24 s (bands at 5 k-points) and 64 s (bands at 42 k-points) on 16 vCPUs (Intel Xeon).", "r²SCAN+rVV10+SOC single point with band energies (60 atoms, 12 k-points, bands at 11 k-points): 56 s on 16 vCPUs (Intel Xeon).", "Together these used 2.2 vCPU-hours."]}}